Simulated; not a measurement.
{"material": "amorphous P₁₂Se₈₈", "nominal_atomic_percent": {"P": 12.0, "Se": 88.0}, "how_its_cells_were_made": "A learned potential (a NEP) cooled 6 melts of about 100 atoms (starting temperature 1200 K) at 0.7 K/ps, under 0.3 GPa, and another, PET-MAD, annealed them. VASP, in r²SCAN+rVV10 without spin, then relaxed each glass's atoms and volume at 0 K. The melts were cooled under a load, which was chosen to bring six trial glasses near their measured densities. So fast a quench leaves more disorder than a real glass has, and the composition may really crystallise or unmix.", "cells": 6, "density": {"method": "The volume that VASP's r²SCAN+rVV10 gave after the learned potential's quench.", "known_error": "It was about 4% under the measured density in 32 chalcogenide glasses and films.", "g_per_cm3": 4.0}, "thermal_conductivity": {"method": "Calculated by the harmonic theory of Allen and Feldman, in r²SCAN+rVV10 without spin, by our plane-wave PAW DFT code. That relaxed each cell's atoms again at its volume, to 0.003 eV/Å, and found its force constants by perturbation theory, at 300 eV and Γ. They were interpolated to 4×4×4 wavevectors, with the long-ranged forces of the Born charges. Those forces are left out in cell 2, where the filled and empty levels at that k-point, which may be a defect's, lie within 0.5 eV, and the levels there are smeared by 0.05 eV. A mode's diffusivity sums its couplings to the others by the heat flux, and we gave that sum's delta function a Gaussian's standard deviation of 0.36 to 0.38 meV, which is four spacings of the lower half of the modes. The modes have Bose–Einstein statistics, and the structure is frozen at every temperature. Anharmonicity, the long free paths of sound waves, any electrons' heat and a film's interfaces are left out.", "known_error": "It usually reads low, and it failed its check on changes. For about 35 chalcogenide glasses and films at room temperature, it gave a median of about 0.75 of the measured value, and 0.6 to 1.15 for eight in ten. Most bulk selenides read about 0.7, as did Ge₂Sb₂Te₅, the best-measured film, while one laboratory's films and two Te-rich glasses mostly read high. It followed the changes among bulk Ge–Ga–Se glasses, but among like tellurides it did worse than assuming none. Other temperatures are unchecked, and many such glasses soften or crystallise below 600 K.", "numerical_tests": "In tests on about ten chalcogenide cells, another k-point moved the value at 300 K by up to 4%, and the recommended 500 eV by about 1% at most. Leaving out the Born charges' forces lowered it by 2 to 6%. VASP's force constants, with our own sum, gave 7% more in one cell. Twice the atoms moved GeSe₂'s by −1 ± 3%.", "cautions": ["Some of these results are doubtful; see the notes after them."], "at_300_k_w_per_m_k": 0.127, "its_standard_error_over_the_cells": 0.002, "by_cell_at_300_k_w_per_m_k": {"1": 0.131, "2": 0.123, "3": 0.125, "4": 0.122, "5": 0.132, "6": 0.128}, "thermal_diffusivity_at_300_k_mm2_per_s": 0.0989, "by_temperature_w_per_m_k": {"100 K": 0.118, "150 K": 0.123, "200 K": 0.125, "250 K": 0.126, "300 K": 0.127, "400 K": 0.127, "500 K": 0.128, "600 K": 0.128}, "notes_on_the_results": {"cautions": ["In cells 3 and 6, some interpolated modes away from Γ are imaginary, and are left out."]}}, "minimum_thermal_conductivity": {"method": "Cahill and Pohl's formula, for comparison, with the speeds of sound from Voigt's averages of VASP's r²SCAN+rVV10 elastic constants. For those a learned potential proposed how the ions follow a strain.", "known_error": "It reads high. For about 35 chalcogenides, the value at 300 K was a median 1.3 times the measured one, and 1.1 to 2.1 for eight in ten. Such cells' Young's moduli average about 14% under the measured ones, so the speeds are probably a little low.", "longitudinal_and_transverse_speeds_km_per_s": [2.07, 1.09], "at_300_k_w_per_m_k": 0.24, "at_high_temperature_w_per_m_k": 0.24}, "thermodynamics": {"method": "Our harmonic sums over the same r²SCAN+rVV10 modes of our DFT code, at constant volume.", "known_error": "They weren't checked against measurements. They leave out anharmonicity, expansion, the glass transition and the configurational entropy.", "heat_capacity_j_per_g_k": {"100 K": 0.234, "150 K": 0.277, "200 K": 0.299, "250 K": 0.312, "300 K": 0.32, "400 K": 0.329, "500 K": 0.333, "600 K": 0.335}, "vibrational_entropy_at_300_k_j_per_k_and_mole_of_atoms": 42.5, "zero_point_energy_mev_per_atom": 27.8}, "vibrations": {"method": "Our sums over the same harmonic r²SCAN+rVV10 modes and Allen–Feldman diffusivities of our DFT code, with the cells pooled. A participation ratio is 1 where all atoms share a mode's energy equally.", "known_error": "They weren't checked against measurements. In four cells of various glasses, VASP's wavenumbers agreed within about 5 cm⁻¹ (root mean square). So small a cell describes the lowest band poorly, and overstates a localised mode's participation ratio.", "columns": ["per cent of the modes", "their mean diffusivity in mm²/s", "per cent of the conductivity at 300 K", "their mean participation ratio at Γ", "per cent of the infrared intensity at Γ, by the Born charges of cells 1, 3, 4, 5 and 6"], "by_wavenumber_per_cm": {"0 to 50": [20.9, 0.249, 55.9, 0.46, 2.3], "50 to 100": [24.1, 0.118, 30.3, 0.4, 6.6], "100 to 150": [17.2, 0.059, 10.7, 0.28, 9.2], "150 to 200": [3.7, 0.007, 0.3, 0.07, 5.4], "200 to 250": [11.9, 0.013, 1.5, 0.09, 11.3], "250 to 300": [11.0, 0.009, 0.9, 0.08, 10.2], "300 to 350": [4.2, 0.005, 0.2, 0.03, 17.1], "350 to 400": [4.6, 0.006, 0.2, 0.03, 14.6], "400 to 450": [0.9, 0.002, 0.0, 0.02, 4.4], "450 to 500": [0.7, 0.005, 0.0, 0.02, 10.2], "500 to 550": [0.7, 0.005, 0.0, 0.02, 8.7]}}, "dielectric_response": {"method": "Perturbation theory in r²SCAN+rVV10 by our DFT code, on one shifted k-point, with the ions' part from the harmonic modes at Γ. One soft mode can dominate that part in a cell, so these are medians over cells 1, 3, 4, 5 and 6.", "known_error": "These weren't checked against measurements, and defect levels in a quenched cell's gap can inflate them. In 99 chalcogenide cells the electronic constant was a median 6% above that of a method in VASP, and the static one 9%. In cells 1, 3 and 5, the program warned that the k-points may be too few for this response.", "electronic_dielectric_constant": 7.6, "static_dielectric_constant": 10.2, "mean_born_charges_e": {"P": 1.59, "Se": -0.22}}, "run_times": ["r²SCAN+rVV10 relaxation, perturbation theory with a field and Allen–Feldman sums in our DFT code, 5 runs (100 atoms): 979 to 1,105 s each on 16 vCPUs (AMD EPYC).", "r²SCAN+rVV10 relaxation, perturbation theory and Allen–Feldman sums in our DFT code (100 atoms): 929 s on 16 vCPUs (AMD EPYC)."]}